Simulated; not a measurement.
{"guest": "N", "face": "Mo(111)", "about": "N on the face and between the atoms under it. That bears on whether it gathers at the face of a growing film of Mo, or is buried in it. The face was cut from the crystal with a = 3.15 Å.", "coverage": "1 N atom in the cell, or 1.9 on each nm²", "method": "Plane-wave PAW DFT in VASP 6.6.1, with its usual datasets at 450 eV. rev-vdW-DF2 made the structures, from the proposals of the learned potential PET-MAD. RPBE, BEEF-vdW and r²SCAN+rVV10 are single points on those, with all lengths scaled to each one's own lattice. The face is an ideal one, in a small cell with no other defect, and energies are electronic unless they say otherwise. The slab is Mo36, 9.7 Å thick with its lowest 9 atoms held, in a cell of 0.52 nm² by 23.5 Å. Its k-mesh is 3×3 for structures and 5×5 for energies, which are extrapolated from a Gaussian smearing of 0.2 eV, and have a dipole correction. The slab's runs have no spin, and each state was tested for a magnet from one start in rev-vdW-DF2. As the clean slab relaxed, an atom moved by 0.34 Å from the ideal cut. Against rev-vdW-DF2's, lengths are +0.9% in RPBE, +0.6% in BEEF-vdW, +0.0% in r²SCAN+rVV10. A depth is measured from the surface that a ball of radius 4 Å traces as it rolls over the film's nuclei. An atom is on the face where that is negative, shallow down to 2.15 Å, and deep from there to 4.3 Å.", "search": "PET-MAD relaxed 87 starts of the atom, on the face and under it, and found 10 minima that leave the other atoms on their sites. DFT relaxed the lowest few of each zone, and also started in up to three shallow holes where PET-MAD has no minimum. A zone's state is the lowest that ended there. Any structure in which whole planes of the film had slid was set aside, even if lower, since these values are for the unfaulted film. PET-MAD then tried 21 bands between near minima, and 48 pushes of the atom. A top is the highest saddle that DFT converged on the lowest route that was found between two states, and was followed down on both sides. A route may begin at any site on the face whose depth is less than −0.8 Å, since moves along the face are taken to be easier. A lower state or route may exist, and a hop this near the face needn't have the bulk's barrier. Last, as a test, each buried state with a film atom over 0.6 Å off its clean site was shaken at random, by about 0.08 Å an atom, and relaxed again. One such shake can miss an unstable state.", "known_errors": ["Our check against measurements, mostly quoted ones, had only lone atoms in pure metals, with no halogen and only two on a lattice site. It added the interstitials' zero-point energies. For the deepest H's energy against the enthalpy of solution in the bulk, in 14 cases (H), rev-vdW-DF2 was off by a mean 0.11 eV (24% of their mean size), and by 21% in the changes between them, which met our mark. The first figure is 42% in RPBE, 52% in BEEF-vdW and 23% in r²SCAN+rVV10. For the face's state against the deepest, beside the enthalpy of segregation, in 15 cases (C, S, Si and H), rev-vdW-DF2 was off by a mean 0.29 eV (23% of their mean size), and by 56% in the changes between them, which missed our mark. The first figure is 25% in RPBE, 25% in BEEF-vdW and 30% in r²SCAN+rVV10. Those on a lattice site were off by 0.70 eV (50%) and 0.75 eV (79%), against measurements that we had marked beforehand as weak.", "For the barriers against measured ones, most of which are of diffusion in the bulk and were set beside the inner hop's, in 15 cases (C, H, N and O), rev-vdW-DF2 was off by a mean 0.24 eV (18% of their mean size), and by 34% in the changes between them, which missed our mark. The first figure is 17% in RPBE, 19% in BEEF-vdW and 19% in r²SCAN+rVV10.", "In random samples, the differences between a case's states and tops moved by a mean 0.01 eV (1% of their mean size) and at most 0.10 eV, in 174 cases, with two more k-points each way in rev-vdW-DF2. Lone atoms' formation energies then moved by a mean 0.01 eV (1% of their mean size) and at most 0.14 eV, in 171 cases. The Bader charges' grid wasn't tested.", "Our DFT code, a second code with its own datasets, differed on the energies between states and tops by a mean 0.02 eV (1% of their mean size) and at most 0.14 eV, in 122 cases, and in r²SCAN+rVV10 by a mean 0.02 eV (1% of their mean size) and at most 0.15 eV, in 122 cases. It didn't repeat the formation energies.", "On lattice sites, a larger slab moved those differences in rev-vdW-DF2 by a mean 0.11 eV (13% of their mean size) and at most 0.53 eV, in 18 cases, and the formation energies by a mean 0.09 eV (5% of their mean size) and at most 0.59 eV, in 20 cases.", "Between the atoms, a larger slab moved those differences in rev-vdW-DF2 by a mean 0.08 eV (4% of their mean size) and at most 0.37 eV, in 9 cases, and the formation energies by a mean 0.05 eV (4% of their mean size) and at most 0.20 eV, in 9 cases.", "With three times the starts, on the same potential, 1 of 119 states and 1 of 15 tops were new or over 0.05 eV lower."], "states": {"on the face": {"formation_energy_eV": {"from": "NH3 less 3/2 H2, in the gas", "rev-vdW-DF2": -0.73, "RPBE": -0.28, "BEEF-vdW": -0.51, "r²SCAN+rVV10": -0.62, "range": "0.45 eV, 84% of their mean size", "signs": "agree"}, "in_rev-vdW-DF2": {"depth_Å": -0.88, "height_over_the_clean_face's_outermost_atoms_Å": 0.36, "nearest_neighbours_Å": {"Mo": [2.05, 2.06, 2.06, 2.14]}, "bader_charge_e": -1.26, "largest_move_of_a_film_atom_Å": 0.23, "strain_energy_of_the_film_without_its_guests_on_the_structures_mesh_eV": 0.45, "wavenumbers_cm-1": "344 445 487", "it_and_its_neighbours_Å": "N 0.00 0.00 0.36; Mo -0.85 -1.47 -0.78; Mo -1.82 0.92 0.07; Mo 1.71 -1.12 0.07; Mo 0.55 0.96 -1.47"}}, "shallow": {"formation_energy_eV": {"from": "NH3 less 3/2 H2, in the gas", "rev-vdW-DF2": 0.89, "RPBE": 1.49, "BEEF-vdW": 1.28, "r²SCAN+rVV10": 1.13, "range": "0.60 eV, 50% of their mean size", "signs": "agree"}, "energy_over_that_on_the_face_eV": {"rev-vdW-DF2": 1.63, "RPBE": 1.77, "BEEF-vdW": 1.8, "r²SCAN+rVV10": 1.76, "range": "0.17 eV, 10% of their mean size", "signs": "agree"}, "in_rev-vdW-DF2": {"depth_Å": 1.79, "height_over_the_clean_face's_outermost_atoms_Å": -2.4, "nearest_neighbours_Å": {"Mo": [2.01, 2.06, 2.09, 2.13, 2.13, 2.41]}, "bader_charge_e": -1.36, "largest_move_of_a_film_atom_Å": 0.82, "strain_energy_of_the_film_without_its_guests_on_the_structures_mesh_eV": 1.63, "wavenumbers_cm-1": "395 483 634", "it_and_its_neighbours_Å": "N 0.00 0.00 -2.40; Mo -0.97 0.00 -0.65; Mo -0.92 0.00 -4.24; Mo 1.83 0.00 -3.42; Mo 0.28 -2.11 -2.39; Mo 0.28 2.11 -2.39; Mo 1.75 0.00 -0.74"}}, "deep": {"formation_energy_eV": {"from": "NH3 less 3/2 H2, in the gas", "rev-vdW-DF2": 0.87, "RPBE": 1.42, "BEEF-vdW": 1.18, "r²SCAN+rVV10": 1.03, "range": "0.55 eV, 49% of their mean size", "signs": "agree"}, "energy_over_that_on_the_face_eV": {"rev-vdW-DF2": 1.6, "RPBE": 1.7, "BEEF-vdW": 1.69, "r²SCAN+rVV10": 1.66, "range": "0.10 eV, 6% of their mean size", "signs": "agree"}, "in_rev-vdW-DF2": {"depth_Å": 3.75, "height_over_the_clean_face's_outermost_atoms_Å": -4.27, "nearest_neighbours_Å": {"Mo": [1.95, 1.95, 2.12, 2.18, 2.18, 2.26]}, "bader_charge_e": -1.44, "largest_move_of_a_film_atom_Å": 0.49, "strain_energy_of_the_film_without_its_guests_on_the_structures_mesh_eV": 1.46, "wavenumbers_cm-1": "385 414 812", "it_and_its_neighbours_Å": "N 0.00 0.00 -4.27; Mo 0.75 -1.30 -3.03; Mo -0.82 1.43 -5.32; Mo 0.57 -1.00 -6.06; Mo 1.86 1.13 -4.23; Mo -1.91 -1.05 -4.23; Mo -0.62 1.07 -2.38"}}}, "barriers": {"rates": "By transition-state theory for one atom, at kT/h over the highest in free energy of the top and the two states, with no tunnelling or count of equivalent paths. Only that atom vibrates, harmonically and as in rev-vdW-DF2, with modes under 50 cm⁻¹ raised to that. At a top it has the two modes across its own motion.", "°C": [200, 300, 400], "from the face to the shallow state": {"route": "PET-MAD's route has 1 saddle.", "inward": {"barrier_eV": {"rev-vdW-DF2": 2.99, "RPBE": 3.09, "BEEF-vdW": 3.05, "r²SCAN+rVV10": 3.19, "range": "0.20 eV, 6% of their mean size"}, "rev-vdW-DF2_zero_point_change_to_the_top_eV": 0.0, "rev-vdW-DF2_prefactor_at_300_°C_per_s": "5.2e+12", "log10_rate_constant_per_s": {"rev-vdW-DF2": [-19.1, -13.6, -9.6], "RPBE": [-20.2, -14.4, -10.4], "BEEF-vdW": [-19.8, -14.1, -10.1], "r²SCAN+rVV10": [-21.3, -15.3, -11.2], "range": [2.2, 1.7, 1.6]}}, "outward": {"barrier_eV": {"rev-vdW-DF2": 1.36, "RPBE": 1.32, "BEEF-vdW": 1.26, "r²SCAN+rVV10": 1.44, "range": "0.18 eV, 13% of their mean size"}, "rev-vdW-DF2_zero_point_change_to_the_top_eV": -0.02, "rev-vdW-DF2_prefactor_at_300_°C_per_s": "6.7e+12", "log10_rate_constant_per_s": {"rev-vdW-DF2": [-1.6, 1.0, 2.8], "RPBE": [-1.1, 1.3, 3.1], "BEEF-vdW": [-0.4, 1.9, 3.5], "r²SCAN+rVV10": [-2.3, 0.3, 2.2], "range": [1.9, 1.6, 1.3]}}, "top_in_rev-vdW-DF2": {"depth_Å": 1.25, "height_over_the_clean_face's_outermost_atoms_Å": -1.86, "nearest_neighbours_Å": {"Mo": [1.94, 1.95, 1.97, 2.09]}, "bader_charge_e": -1.31, "largest_move_of_a_film_atom_Å": 0.45, "strain_energy_of_the_film_without_its_guests_on_the_structures_mesh_eV": 1.52, "wavenumbers_cm-1": "595 666", "it_and_its_neighbours_Å": "N 0.00 0.00 -1.86; Mo -0.13 -1.24 -0.37; Mo 1.21 1.42 -1.29; Mo -0.31 -1.08 -3.48; Mo -1.52 1.28 -2.49"}, "minima_on_its_two_sides_in_rev-vdW-DF2": {"outer": {"is": "shallow", "depth_Å": 0.82, "eV_against_the_top_on_the_structures_mesh": -1.29}, "inner": {"is": "shallow", "depth_Å": 1.78, "eV_against_the_top_on_the_structures_mesh": -1.35}}}, "from the shallow state to the deep state": {"route": "PET-MAD's route has 2 saddles, of which DFT tried the highest 2.", "inward": {"barrier_eV": {"rev-vdW-DF2": 1.14, "RPBE": 1.03, "BEEF-vdW": 1.0, "r²SCAN+rVV10": 1.17, "range": "0.17 eV, 16% of their mean size"}, "rev-vdW-DF2_zero_point_change_to_the_top_eV": -0.01, "rev-vdW-DF2_prefactor_at_300_°C_per_s": "6.7e+12", "log10_rate_constant_per_s": {"rev-vdW-DF2": [0.8, 2.9, 4.4], "RPBE": [2.0, 3.9, 5.3], "BEEF-vdW": [2.3, 4.2, 5.5], "r²SCAN+rVV10": [0.5, 2.7, 4.2], "range": [1.8, 1.5, 1.3]}}, "outward": {"barrier_eV": {"rev-vdW-DF2": 1.17, "RPBE": 1.1, "BEEF-vdW": 1.1, "r²SCAN+rVV10": 1.27, "range": "0.17 eV, 15% of their mean size"}, "rev-vdW-DF2_zero_point_change_to_the_top_eV": -0.02, "rev-vdW-DF2_prefactor_at_300_°C_per_s": "6.6e+12", "log10_rate_constant_per_s": {"rev-vdW-DF2": [0.5, 2.7, 4.2], "RPBE": [1.3, 3.4, 4.8], "BEEF-vdW": [1.3, 3.3, 4.7], "r²SCAN+rVV10": [-0.5, 1.9, 3.5], "range": [1.8, 1.5, 1.3]}}, "top_in_rev-vdW-DF2": {"depth_Å": 3.18, "height_over_the_clean_face's_outermost_atoms_Å": -3.74, "nearest_neighbours_Å": {"Mo": [1.93, 1.96, 1.97, 2.01]}, "bader_charge_e": -1.35, "largest_move_of_a_film_atom_Å": 0.32, "strain_energy_of_the_film_without_its_guests_on_the_structures_mesh_eV": 1.3, "wavenumbers_cm-1": "582 688", "it_and_its_neighbours_Å": "N 0.00 0.00 -3.74; Mo -1.29 1.31 -4.31; Mo 0.03 -1.24 -5.26; Mo 0.22 -1.20 -2.20; Mo 1.47 1.23 -3.15"}, "minima_on_its_two_sides_in_rev-vdW-DF2": {"outer": {"is": "deep", "depth_Å": 2.67, "eV_against_the_top_on_the_structures_mesh": -0.69}, "inner": {"is": "deep", "depth_Å": 3.74, "eV_against_the_top_on_the_structures_mesh": -1.19}}}}, "run_times": ["rev-vdW-DF2 single points on a crystal at several volumes in VASP (1 atoms): 353 s on 16 vCPUs (AMD EPYC).", "RPBE single points on a crystal at several volumes in VASP (1 atoms): 25 s on 16 vCPUs (AMD EPYC).", "BEEF-vdW single points on a crystal at several volumes in VASP (1 atoms): 420 s on 16 vCPUs (AMD EPYC).", "r²SCAN+rVV10 single points on a crystal at several volumes in VASP (1 atoms): 94 s on 16 vCPUs (AMD EPYC).", "a search with the learned potential PET-MAD, 6 runs (36 to 37 atoms): 20 to 518 s each on 16 vCPUs (AMD EPYC, Intel Xeon).", "rev-vdW-DF2 relaxation of a slab in VASP, with the learned potential PET-MAD choosing the steps, 11 runs (36 to 37 atoms): 303 to 1,369 s each on 16 vCPUs (AMD EPYC, Intel Xeon).", "rev-vdW-DF2 single point on a slab in VASP, with Bader's charges by critic2, 7 runs (36 to 37 atoms): 402 to 774 s each on 16 vCPUs (AMD EPYC, Intel Xeon).", "RPBE, BEEF-vdW and r²SCAN+rVV10 single points on a slab in VASP, 6 runs (36 to 37 atoms): 1,402 to 3,718 s each on 16 vCPUs (AMD EPYC, Intel Xeon).", "rev-vdW-DF2 test for spin in VASP (36 atoms): 1,509 s on 16 vCPUs (AMD EPYC).", "rev-vdW-DF2 test for spin, force constants of a guest, and single point without it in VASP, 5 runs (37 atoms): 1,365 to 2,941 s each on 16 vCPUs (AMD EPYC, Intel Xeon).", "rev-vdW-DF2 search for a saddle in VASP, with the learned potential PET-MAD choosing the steps, 3 runs (37 atoms): 1,178 to 3,061 s each on 16 vCPUs (AMD EPYC).", "rev-vdW-DF2 relaxations from a saddle's two sides in VASP, with the learned potential PET-MAD choosing the steps, 2 runs (37 atoms): 2,186 to 3,491 s each on 16 vCPUs (AMD EPYC).", "rev-vdW-DF2 band between two minima in VASP, with the learned potential PET-MAD choosing the steps (37 atoms): 6,259 s on 32 vCPUs (Intel Xeon).", "rev-vdW-DF2 relaxation of a molecule, and its single points in four functionals, in VASP, 2 runs (2 to 4 atoms): 132 to 197 s each on 16 vCPUs (AMD EPYC, Intel Xeon)."]}